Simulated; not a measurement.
{"formula": "AgAuO2", "space_group": "P2_1/c", "property": "point defect", "of": {"defect": "Au vacancy"}, "method": {"name": "r²SCAN supercell at one k-point, searched from several starting structures in PBEsol, corrected for its size, and set against HSE06's band edges", "program": "VASP 6.6.1, with our DFT code for the band edges and the permittivity, and pydefect 0.10.1 for the correction"}, "notes": ["Charges from +1 to −3 were calculated, in a supercell of 64 atoms whose images lie 10.3 Å apart. There, at one mean-value k-point, away from Γ, VASP relaxed 33 defect structures with PBEsol, and then, with r²SCAN, the best at each charge that the defect held. A relaxation stops, often at its first step in the second functional, once it is predicted to gain under 4 meV more in the first or 8 meV in the second, and that gain is counted. One that runs out of steps may have up to 50 meV left. The size correction (after Kumagai and Oba) uses a static permittivity of 8.6 to 17.8 by axis.", "The remaining notes are on the crystal's structure and ground state.", "r²SCAN puts Cu's and Ag's filled d levels too high, so such a compound's gap is typically 0.8 to 1.5 eV too narrow, and can close."], "caution": "Some of these results are doubtful; see the notes after them.", "structure": {"cell": {"a": 5.663, "b": 3.852, "c": 5.478, "beta": 104.6}, "sites": [["Ag", "2a", 0, 0, 0], ["Au", "2d", 0.5, 0, 0.5], ["O", "4e", 0.3021, 0.2062, 0.7202]], "relaxed_in": "r²SCAN", "starting_structure": "a calculated one from the Materials Project"}, "values": {"host_band_gap_eV": 1.81, "stable_charges": [1, -1], "further_charges_may_be_stable": true, "transition_levels": [{"charges": "+1/-1", "above_valence_band_eV": 0.27, "below_conduction_band_eV": 1.55}], "formation_energy_with_fermi_level_at_valence_band_top_eV": {"+1": 3.17, "0": 3.56, "-1": 3.7}, "formation_energy_with_fermi_level_in_mid_gap_eV": 2.8, "growth_for_these_energies": {"chemical_potentials_from_elements_at_0_K_eV": {"Au": -0.11}, "in_equilibrium_with": ["solid AgAu (structure by analogy)", "solid Ag₄Au₃ from Alexandria"]}, "opposite_growth": {"chemical_potentials_from_elements_at_0_K_eV": {"Au": -0.04}, "in_equilibrium_with": ["solid AgAu (structure by analogy)", "solid Ag₂Au₃ from OQMD"], "adds_to_formation_energy_eV": 0.07}}, "ground_state": {"method": "r²SCAN", "program": "our DFT code", "energy_above_hull_meV_per_atom": 0, "magnetic_order": "none"}, "notes_on_the_results": {"notes": ["Aligned by the mean electrostatic potential, HSE06's valence-band top lies 0.76 eV below r²SCAN's, and its conduction-band bottom 0.30 eV above r²SCAN's, whose gap is 0.76 eV with the supercell's settings. These values leave out spin–orbit coupling, which widens the ground state's gap by 0.03 eV. Unless it is said below, a deep level stays put while those edges move, so its depth changes by that edge's shift.", "The level (+1/−1) takes more than one electron at once (negative U), and there the charge 0 lies 0.12 eV higher.", "At a charge of −1, one O atom nearby moves 1.1 Å away from the site, and then has 1 Au at 2.01 Å and 3 Ag at 2.13 to 2.54 Å, while one other O atom moves 1.1 Å away from the site. At a charge of +1, one O atom nearby moves 1.0 Å, and then has 1 O at 1.48 Å, while one other O atom moves 1.0 Å, and 4 atoms have between them formed 2 O–O bonds of 1.48 Å.", "By these energies the crystal can't form from O₂ at 1000 K and 1 bar (−1.10 eV for O), so the growth that needs the least of that gas is taken, whether or not it is the best.", "At a charge of +1 the defect can capture an electron from the conduction-band bottom, which frees 1.42 eV. Its luminescence isn't settled, since with the atoms held the charge of 0 didn't stay on the defect, so these numbers are only for information. The atoms then rearrange, by 22.8 amu^½ Å in mass-weighted distance, and give 1.68 eV to phonons, which is more than that, so it gives off no light. Of that relaxation, 0.04 eV is the correction for the cell's size, mostly for the ions' polarisation beyond it. The motion and its forces are only those within the cell. An atom moves by 1.5 Å or more, so that distance is too long if a like site lies nearer. By the forces that set off that motion, the phonons' mean energy is 5 meV, and so the Huang–Rhys factor is 355. The two states' parabolas cross 0.01 eV up, which is the classical barrier to capture without light. Any error in HSE06's gap passes into these energies. This capture is at the level (+1/0), 0.39 eV above the valence-band top and 1.42 eV below the conduction-band bottom. That isn't among the levels above, since the state at a charge of 0 misses being stable by 0.12 eV where it comes nearest. In that state, with one unpaired electron and 58% of the atoms' spin on two O and two Ag, one O atom nearby moves 1.2 Å away from the site, and then has 1 Au at 2.02 Å and 3 Ag at 2.12 to 2.55 Å, while one other O atom moves 1.2 Å away from the site.", "At a charge of −1 or above, the vacancy's holes can bond the anions around it in many ways. So further starting structures brought those anions together, or moved one towards the empty site. The most promising new structures, if any, were also relaxed in r²SCAN, and count where it finds them clearly lower. A still lower one isn't ruled out. Not every starting structure settled in the search for a distortion that traps a hole at a charge of −1, so a lower state at a charge of 0 may have been missed.", "With the Fermi level at the conduction-band bottom, Ag on Au's site and a distant vacancy of Ag together cost 2.0 eV less, so there this vacancy may turn into such a pair.", "The level (+1/−1) lies inside r²SCAN's own valence band, and would leave the gap if it moved with that edge to HSE06's. Only the nearest neighbours are listed, so longer bonds may be left out.", "The remaining notes are on the crystal's structure and ground state.", "Only estimates put some other structures of this formula higher, so one may still be lower. They rest partly on a stored DFT result in VASP's r²SCAN, shifted by a fit to the scale of our DFT code's r²SCAN, and partly on a structure that a learned potential relaxed, and DFT didn't."], "on_the_method": {"known_error": "This sort of defect wasn't checked systematically, but donors' levels deeper than 0.1 eV were 0.4 eV from measured ones on average, and anion vacancies' 0.6 eV; formation energies were 0.5 eV off for Schottky and Frenkel pairs, nearly all in halides, and a like calculation of neutral oxygen vacancies was 0.8 eV off."}}, "run_times": {"this_property": ["Our DFT code, r²SCAN single point (8 atoms, 90 k-points): 6 s on 4 vCPUs (AMD EPYC).", "Our DFT code, HSE06 single point with band energies (8 atoms, 147 k-points, bands at 3 k-points): 68 s on 16 vCPUs (AMD EPYC).", "Our DFT code, r²SCAN single point with band energies (8 atoms, 160 k-points, bands at 4 k-points): 8 s on 4 vCPUs (AMD EPYC).", "Our DFT code, r²SCAN DFPT Γ-point phonons, permittivity and Born charges with their ground state (8 atoms, 210 k-points, further k-points of its own for the field's response): 49 s on 16 vCPUs (AMD EPYC).", "pydefect, finite-size charge corrections, 34 runs: 2 to 7 s each on 4 vCPUs, summing to 98 s.", "Its runs, timed or not, include those on the perfect crystal, and any on an element, but not those behind its hull of competing phases."]}}